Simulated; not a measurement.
{"what": "The passage of one Ir atom through monolayer 1H-MoTe₂ with one Mo vacancy.", "series": ["Metals through monolayer 1H-MoTe₂ with one Mo vacancy (the metal changes)", "Ir through openings in monolayer 1H-MoTe₂ (the opening changes)", "Ir through sheets with one metal vacancy (the sheet changes)"], "method": "Plane-wave PAW DFT in our DFT code, with a smooth cutoff about 570 eV, Gaussian smearing of 0.01 eV, a dipole correction and a search for lower electronic states at each minimum and top. Structures, and every value that names no other method, are from r²SCAN+rVV10 on Γ alone, at its own lattice constant. The values of HSE06+rVV10, rev-vdW-DF2, RPBE are single points at those structures, and not their own minima or saddles. HSE06's rVV10 has our DFT code's own fitted damping. RPBE has no dispersion. Each value under energies includes the change that r²SCAN+rVV10 gave on a Γ-centred 3×3 k-mesh. The periodic cell is neutral, with one guest, and the sheet free-standing, with no substrate, metal film or field. Energies are static, with no zero-point or thermal terms, and with collinear spin and no spin–orbit coupling.", "search": "The learned potential PET-MAD-S 1.6 proposed the structures: it dropped the atom on up to ten spots of each face (or of one, where they're alike) and put it at 16 random places in the sheet, all within 2.6 Å of the defect's middle, and relaxed 1 way through, of which 1 had its minima relaxed in DFT. The minima and tops given here were then relaxed in r²SCAN+rVV10, with every atom free and the cell fixed, the tops by a climbing elastic band. The atom was also dropped into the widest channel, and straight over the potential's best landing, in r²SCAN+rVV10 itself. The path is the lowest over all those hops, which may be joined through copies by symmetry. Hops that looked far lower than the highest weren't climbed. No path was tried on which the atom stays behind in place of one of the sheet's, so a lower route may exist.", "lab_check": "The barriers are unchecked, as we found no measured one for a metal's passage through a known opening. Against related measurements, mostly on supported sheets or bulk crystals, r²SCAN+rVV10 missed two of our marks. Taking a top under the free atom's energy plus 0.3 eV as passable, it gave 4 of 5 reported outcomes (3 of them inferred with DFT's help), but not the only one that was blocked, Au at bilayer silica. For K on graphene it gave a binding 46% (0.46 eV) stronger, and a height just over 7% lower, than those on graphite, against marks of 25% and 7%. It met our marks on 6 bond lengths in graphene's holes (1.2% off on average; 4 are EXAFS fits of N-doped carbon powders) and on adatoms' sites and magnetism (5 of 6 right, but not Co's site).", "known_errors": "The search can miss a lower path or minimum. A second one, with other random starts and twice the effort, moved 5 of 58 random cases' barriers by over 0.1 eV: one down by 0.4 eV (53%), and four up by 8 to 14%. Another learned potential led DFT to a barrier over 0.1 eV lower in 2 of 27 (by 4 to 5%), and to such a deeper minimum in 1 of 28 (by 7% of its binding). Cells about twice as large moved 10 barriers by 0.05 eV on average (1.5% of their mean, but 45% of the smallest), and their binding energies by up to 7%, though the cases that depend most on the k-mesh weren't among them. In 4 cases VASP, on the same structures, differed by up to 0.02 eV in the barrier (at most 8%) and up to 0.13 eV in the binding energy (29% of that one).", "definitions": "A minimum counts if the guest has pulled none of the sheet's atoms from its place and lies within 3.4 Å of the defect's axis, or else only where no other was found. A landing is the lowest such one that an atom dropped from that side relaxed into, which can lie within the sheet, or at which the proposed paths stopped at over 2.3 Å from the middle on that side, if the way from there has the same top. A barrier is the path's top over that landing, so it leaves out the energy to get away again afterwards. The binding energy is the free atom's and the empty sheet's, less that of the deepest minimum that counts, which needn't lie on the path. A height is over the sheet's middle plane, as that lies about the atom. The solid metal is fcc Ir.", "empty_sheet": {"cell": "Te42Mo20", "unstrained_lattice_constant_A": 3.54, "faces_are_alike": true, "widest_straight_channel_radius_to_the_nuclei_A": 2.06, "cell_moment_muB": {"r²SCAN+rVV10": 4.0, "HSE06+rVV10": 4.0, "rev-vdW-DF2": 4.0, "RPBE": 4.0}, "highest_filled_and_lowest_empty_level_from_the_upper_vacuum_eV": {"r²SCAN+rVV10": [-4.87, -4.43], "HSE06+rVV10": [-5.09, -4.28]}, "about": "This is the lowest form that was found from starts near the plain cut. One whose atoms have hopped to other sites could be lower.", "largest_move_as_the_opening_relaxed_A": 0.32}, "free_atom_moment_muB": {"r²SCAN+rVV10": 3.0, "HSE06+rVV10": 3.0, "rev-vdW-DF2": 3.0, "RPBE": 3.0}, "outcome": "A trap lies on the path, out of which the atom has to climb about 4.8 eV in r²SCAN+rVV10, more than the barrier from above. In r²SCAN+rVV10 the opening holds the atom 6.3 eV more tightly than the perfect sheet does, so getting away costs more than passing.", "energies": {"barrier_from_above_eV": {"r²SCAN+rVV10": 0.59, "HSE06+rVV10": 0.66, "rev-vdW-DF2": 0.49, "RPBE": 0.53}, "binding_energy_eV": {"r²SCAN+rVV10": 9.76, "HSE06+rVV10": 10.08, "rev-vdW-DF2": 9.76, "RPBE": 8.55}, "top_over_the_free_atom_eV": {"r²SCAN+rVV10": -4.98, "HSE06+rVV10": -4.81, "rev-vdW-DF2": -5.3, "RPBE": -4.26}, "top_over_the_deepest_minimum_eV": {"r²SCAN+rVV10": 4.78, "HSE06+rVV10": 5.27, "rev-vdW-DF2": 4.46, "RPBE": 4.29}, "deepest_minimum_over_the_solid_metal_eV": {"r²SCAN+rVV10": -2.17}, "top_over_the_solid_metal_eV": {"r²SCAN+rVV10": 2.6}, "deepest_minimum_over_an_adatom_on_the_perfect_sheet_eV": {"r²SCAN+rVV10": -6.31, "HSE06+rVV10": -6.71, "rev-vdW-DF2": -6.1, "RPBE": -5.82}, "top_over_an_adatom_on_the_perfect_sheet_eV": {"r²SCAN+rVV10": -1.53, "HSE06+rVV10": -1.44, "rev-vdW-DF2": -1.64, "RPBE": -1.54}}, "agreement": {"barrier_from_above": "The 4 functionals span 0.17 eV (29% of r²SCAN+rVV10's value), and agree on the sign.", "binding_energy": "The 4 functionals span 1.53 eV (16% of r²SCAN+rVV10's value), and agree on the sign.", "top_over_the_free_atom": "The 4 functionals span 1.04 eV (21% of r²SCAN+rVV10's value), and agree on the sign."}, "landing_from_above": {"height_A": 2.54, "nearest_neighbours_A": {"Te": [2.45, 2.45, 2.45]}, "guest_hirshfeld_moment_muB": 0.01, "guest_bader_charge_e": -0.43, "largest_move_of_a_sheet_atom_A": 0.53, "cell_moment_muB": {"r²SCAN+rVV10": 1.0, "HSE06+rVV10": 1.0, "rev-vdW-DF2": 1.0, "RPBE": 1.0}, "highest_filled_and_lowest_empty_level_from_the_upper_vacuum_eV": {"r²SCAN+rVV10": [-4.74, -4.35], "HSE06+rVV10": [-5.04, -4.29]}}, "deepest_minimum": {"height_A": -0.0, "nearest_neighbours_A": {"Te": [2.61, 2.61, 2.69, 2.69, 2.72, 2.72]}, "guest_hirshfeld_moment_muB": 0.12, "guest_bader_charge_e": -0.49, "largest_move_of_a_sheet_atom_A": 0.21, "cell_moment_muB": {"r²SCAN+rVV10": 1.0, "HSE06+rVV10": 1.0, "rev-vdW-DF2": 1.0, "RPBE": 1.0}, "highest_filled_and_lowest_empty_level_from_the_upper_vacuum_eV": {"r²SCAN+rVV10": [-4.69, -4.1], "HSE06+rVV10": [-5.05, -3.97]}}, "top_of_the_path": {"height_A": 1.86, "nearest_neighbours_A": {"Te": [2.45, 2.45, 2.49]}, "guest_hirshfeld_moment_muB": 0.41, "guest_bader_charge_e": -0.42, "largest_move_of_a_sheet_atom_A": 0.77, "cell_moment_muB": {"r²SCAN+rVV10": 1.0, "HSE06+rVV10": 1.0, "rev-vdW-DF2": 1.0, "RPBE": 1.0}, "highest_filled_and_lowest_empty_level_from_the_upper_vacuum_eV": {"r²SCAN+rVV10": [-4.93, -4.64], "HSE06+rVV10": [-5.15, -4.47]}, "energy_of_bending_the_sheet_alone_eV": 1.16}, "path": {"about": "From above to below, in r²SCAN+rVV10, without the finer mesh. Energies count from the landing from above, and the images' include the smearing's entropy.", "steps": [{"minimum_eV": 0.0, "height_A": 2.54, "nearest_neighbours_A": {"Te": [2.45, 2.45, 2.45]}}, {"hop": "climbed", "top_eV": 0.56, "images_height_A": [2.54, 2.37, 1.86, 1.11, 0.42, 0.11, -0.0], "images_eV": [0.0, 0.26, 0.56, -0.78, -3.06, -3.94, -4.2], "images_cell_moment_muB": [1.0, 1.0, 1.0, 1.0, 1.0, 1.0, 1.0]}, {"minimum_eV": -4.2, "height_A": -0.0, "nearest_neighbours_A": {"Te": [2.61, 2.61, 2.69, 2.69, 2.72, 2.72]}}, {"hop": "a copy of another by symmetry", "top_eV": 0.56, "images_height_A": [0.0, -0.11, -0.42, -1.11, -1.86, -2.37, -2.54], "images_eV": [-4.2, -3.94, -3.06, -0.78, 0.56, 0.26, 0.0], "images_cell_moment_muB": [1.0, 1.0, 1.0, 1.0, 1.0, 1.0, 1.0]}, {"minimum_eV": 0.0, "height_A": -2.54, "nearest_neighbours_A": {"Te": [2.45, 2.45, 2.45]}}], "crosses_this_far_from_the_axis_A": 0.3}, "structures": {"about": "Cartesian positions in Å, from r²SCAN+rVV10, of the guest and of 24 of the sheet's atoms about its way.", "cell": [[15.928, 3.065, 0.0], [-10.619, 12.261, 0.0], [0.0, 0.0, 18.0]], "empty": ["Te 1.80 -1.00 1.67", "Te 1.80 -1.00 -1.67", "Mo -1.86 3.22 0.00", "Te 0.00 1.91 1.51", "Te 0.00 1.90 -1.51", "Mo 3.71 -0.03 0.00", "Te 5.37 -1.05 1.85", "Te 5.37 -1.05 -1.85", "Mo 1.85 3.23 0.00", "Te 3.54 2.03 1.79", "Te 3.54 2.03 -1.79", "Te -3.57 -4.09 1.83", "Te -3.57 -4.09 -1.83", "Mo -1.83 -3.14 0.00", "Te 0.00 -4.06 1.80", "Te 0.00 -4.06 -1.80", "Mo -3.72 -0.03 0.00", "Te -1.80 -1.00 1.67", "Te -1.80 -1.00 -1.67", "Te -3.55 2.03 1.79", "Te -3.55 2.03 -1.79", "Mo 1.83 -3.14 0.00", "Te 3.58 -4.09 1.83", "Te 3.57 -4.09 -1.83"], "landing_from_above": ["Ir -0.01 -0.01 2.66", "Te 2.01 -1.14 1.84", "Te 1.70 -0.98 -1.54", "Mo -1.84 3.19 0.02", "Te 0.00 2.30 1.86", "Te 0.00 1.92 -1.50", "Mo 3.70 0.02 0.01", "Te 5.39 -1.04 1.83", "Te 5.33 -1.04 -1.85", "Mo 1.85 3.18 0.02", "Te 3.55 2.06 1.81", "Te 3.52 2.04 -1.81", "Te -3.59 -4.14 1.82", "Te -3.56 -4.09 -1.85", "Mo -1.82 -3.20 0.01", "Te 0.00 -4.10 1.81", "Te 0.00 -4.07 -1.82", "Mo -3.71 0.00 0.01", "Te -2.02 -1.16 1.84", "Te -1.71 -0.98 -1.54", "Te -3.55 2.05 1.80", "Te -3.52 2.03 -1.80", "Mo 1.82 -3.19 0.00", "Te 3.59 -4.14 1.82", "Te 3.56 -4.09 -1.84"], "deepest_minimum": ["Ir -0.24 -0.24 0.00", "Te 1.75 -0.96 1.65", "Te 1.75 -0.96 -1.65", "Mo -1.81 3.21 0.00", "Te 0.01 1.94 1.61", "Te 0.01 1.94 -1.61", "Mo 3.72 0.04 0.00", "Te 5.35 -1.04 1.85", "Te 5.35 -1.04 -1.85", "Mo 1.87 3.18 0.00", "Te 3.57 2.07 1.81", "Te 3.57 2.07 -1.81", "Te -3.56 -4.11 1.79", "Te -3.56 -4.11 -1.79", "Mo -1.78 -3.07 0.00", "Te 0.00 -4.09 1.81", "Te 0.00 -4.09 -1.81", "Mo -3.59 -0.08 0.00", "Te -1.88 -1.09 1.84", "Te -1.88 -1.09 -1.84", "Te -3.53 2.03 1.77", "Te -3.53 2.03 -1.77", "Mo 1.80 -3.14 0.00", "Te 3.55 -4.08 1.83", "Te 3.55 -4.08 -1.83"], "top_of_the_path": ["Ir 0.04 -0.52 2.02", "Te 2.42 -1.13 2.10", "Te 1.77 -0.89 -1.47", "Mo -1.85 3.02 0.00", "Te 0.00 1.96 1.87", "Te -0.01 1.84 -1.63", "Mo 3.79 0.05 0.02", "Te 5.54 -1.03 1.80", "Te 5.38 -1.05 -1.86", "Mo 1.84 3.04 0.01", "Te 3.60 2.07 1.82", "Te 3.54 2.03 -1.84", "Te -3.64 -4.15 1.83", "Te -3.52 -4.09 -1.82", "Mo -1.88 -3.10 0.07", "Te -0.01 -4.00 1.89", "Te 0.02 -3.94 -1.70", "Mo -3.80 0.08 -0.04", "Te -2.33 -1.12 1.91", "Te -1.79 -0.93 -1.53", "Te -3.62 2.06 1.81", "Te -3.57 2.06 -1.87", "Mo 1.86 -3.04 0.14", "Te 3.65 -4.14 1.84", "Te 3.52 -4.03 -1.75"]}, "run_times": ["relaxation with r²SCAN+rVV10 in our DFT code (3 atoms): 9 s on 8 vCPUs (AMD EPYC).", "starting structures, relaxed by the learned potential PET-MAD-S 1.6 (62 atoms): 40 s on 4 vCPUs (AMD EPYC).", "r²SCAN+rVV10 relaxations in our DFT code, with searches for lower electronic states, 27 runs (62 to 63 atoms): 270 to 4,238 s each on 16 vCPUs (AMD EPYC).", "a search for resting places and paths, by the learned potential PET-MAD-S 1.6 (63 atoms): 144 s on 8 vCPUs (AMD EPYC).", "r²SCAN+rVV10 climbing elastic band in our DFT code, with a search for lower electronic states at its top, 2 runs (63 atoms): 3,480 to 6,276 s each on 16 vCPUs (AMD EPYC, Intel Xeon).", "single points in our DFT code, with searches for lower electronic states, by r²SCAN+rVV10, rev-vdW-DF2, RPBE, 5 runs (1 to 63 atoms): 139 to 2,516 s each on 16 vCPUs (AMD EPYC).", "HSE06+rVV10 single point in our DFT code, started from r²SCAN+rVV10's, with searches for lower electronic states, 2 runs (63 atoms): 136 to 229 s each on one H100.", "HSE06+rVV10 single point in our DFT code, started from r²SCAN+rVV10's, with searches for lower electronic states, 3 runs (1 to 63 atoms): 32 to 113 s each on one H200.", "single points in our DFT code, with searches for lower electronic states, by r²SCAN+rVV10 (62 atoms): 1,264 s on 16 vCPUs (Intel Xeon).", "r²SCAN+rVV10 relaxation of the solid metal in our DFT code (1 atoms): 9 s on 8 vCPUs (AMD EPYC)."]}